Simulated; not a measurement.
{"formula": "PdAs4", "space_group": "P2_1/c", "property": "electric field gradients and quadrupole couplings", "method": {"name": "r²SCAN", "program": "dft", "known_error": "In our tests on 74 crystals, 83 quadrupole couplings of various elements lay typically 10% from the measured ones, and within 25% four times in five, though small ones can be far off."}, "notes": ["The gradients are for atoms at rest. Vzz is the tensor's principal value of largest size. A coupling is the size of eQVzz/h, for the isotope's tabulated quadrupole moment Q (Stone, IAEA, INDC(NDS)-0833, 2021). A site's number counts its element's sites in the structure's order."], "structure": {"cell": {"a": 5.312, "b": 5.268, "c": 7.401, "beta": 100.66}, "sites": [["Pd", "2a", 0, 0, 0], ["As", "4e", 0.213, 0.1872, 0.7481], ["As", "4e", 0.3755, 0.6572, 0.0756]], "relaxed_in": "r²SCAN", "starting_structure": "a calculated one, made by putting other elements into a structure from the Materials Project or the Crystallography Open Database and relaxing it with the learned potential PET-OMat"}, "values": {"sites": {"Pd": {"Vzz_1e21_V_per_m2": null}, "As1": {"Vzz_1e21_V_per_m2": -12.4, "asymmetry": 0.61, "Vzz_axis": "at 86° to its shortest bond (to As)", "isotope": "75As", "quadrupole_coupling_size_MHz": 93.5, "highest_NQR_line_MHz": 49.6}, "As2": {"Vzz_1e21_V_per_m2": -7.0, "asymmetry": 0.34, "Vzz_axis": "at 50° to its shortest bond (to As)", "isotope": "75As", "quadrupole_coupling_size_MHz": 52.6, "highest_NQR_line_MHz": 26.8}}}, "ground_state": {"method": "r²SCAN", "program": "dft", "energy_above_hull_meV_per_atom": 43, "magnetic_order": "none"}, "notes_on_the_results": {"notes": ["In 10²¹ V/m², Vzz comes out as −2.06 (asymmetry 0.73) at Pd. That isn't given as a value, since it's what is left of large parts that cancel, on which our codes have disagreed.", "By Löwdin's projections, As1's p orbital along the axis of Vzz holds 1.29 electrons, and the two across it 1.02 each on average; As2's p orbital along the axis of Vzz holds 1.18 electrons, and the two across it 1.02 each on average. These counts move charge from anions to cations, so they compare only between sites with like neighbours, and to about 0.03 electron. In our tests such counts followed large changes of a gradient, but not always those of about 10%."]}, "run_times": {"this_property": ["r²SCAN single point with electric field gradients, 2 runs (10 atoms): 20 s (960 k-points) and 39 s (2,002 k-points) on 16 vCPUs (AMD EPYC).", "r²SCAN single point (10 atoms, 420 k-points): 20 s on 16 vCPUs (AMD EPYC).", "Together these used 21 vCPU-minutes."]}}